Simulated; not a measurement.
{"formula": "Sr2Ag3AuGa4", "space_group": "P-4m2", "property": "relaxed structure and formation energy", "method": {"name": "r²SCAN", "program": "dft", "known_error": "On alloys and other crystals with few anions or none in our tests, it missed measured formation enthalpies by 0.05 eV per atom and volumes by 1.5% on average. Its competing phases and elements may have used any of our builds. Put on one zero, their energies agreed within 0.13 meV per atom in nine of ten, but about one magnetic run in fifty ended in another state."}, "notes": ["A learned potential took the relaxation's first steps, and DFT finished it. No distortion of lower symmetry was looked for, except any that an order of spins or orbitals brings, so the crystal may be unstable against one.", "The values with spin–orbit coupling rest on a further run, with no atom moved. All the others leave it out.", "The hull is built from a list of measured and predicted phases of these elements, in the same method. Most of those were relaxed by a learned potential and then loosely by DFT, which in a few left the potential's cell as it was.", "In our tests the cohesive energies of 22 transition metals missed by 0.4 eV per atom on average, and a compound carries its elements' errors in proportion.", "The states at the Fermi level are averaged over about 0.1 eV.", "A label such as Ag1 counts that element's sites, in the structure's order.", "The formation energy is relative to fcc Sr (ferromagnetic in r²SCAN, unlike the real metal; the moments lower that metal by about 8 meV per Sr atom), fcc Ag, fcc Au and α-Ga.", "Our list of phases has no other structure of this formula, so none was compared."], "values": {"formation_energy_eV_per_atom": -0.387, "energy_above_hull_meV_per_atom": 54, "cohesive_energy_eV_per_atom": 3.08, "band_gap_eV": 0.0, "states_at_fermi_level_per_eV_per_atom": 0.43, "unenhanced_sommerfeld_coefficient_mJ_per_K2_per_mol_of_atoms": 1.02, "density_g_per_cm3": 7.45, "volume_Å3_per_atom": 21.71, "magnetic_order": "none", "formation_energy_with_spin_orbit_eV_per_atom": -0.392, "band_gap_with_spin_orbit_eV": 0.0, "states_at_fermi_level_with_spin_orbit_per_eV_per_atom": 0.43, "dimensions_of_bonding": 3, "is_polar": false, "nearest_neighbours_Å": {"Ag–Ga": 2.62, "Au–Ga": 2.62, "Sr–Ag": 3.41}, "neighbours": {"Sr": "6 Ag (4 at 3.41 and 2 at 3.51 Å), 8 Ga (4 at 3.44 and 4 at 3.51 Å) and 2 Au at 3.51 Å", "Ag1": "4 Ga at 2.62 Å, 4 Au at 3.17 Å and 4 Sr at 3.51 Å [distorted cuboctahedron]", "Ag2": "5 Ga (1 at 2.62 and 4 at 2.66 Å) and 4 Sr at 3.41 Å", "Au": "4 Ga at 2.62 Å, 4 Ag at 3.17 Å and 4 Sr at 3.51 Å [distorted cuboctahedron]", "Ga1 and Ga2": "4 Ag at 2.66 Å, 4 Ga at 3.17 Å and 4 Sr at 3.51 Å [distorted cuboctahedron]", "Ga3": "3 Ag at 2.62 Å, 2 Au at 2.62 Å and 4 Sr at 3.44 Å"}, "lowest_mixture_of_other_formulas": [{"formula": "SrAuGa3", "space_group": "Cmcm", "share_of_atoms": 0.5, "formation_energy_eV_per_atom": -0.593, "structure_is_by_analogy": true}, {"formula": "SrAg5", "space_group": "P6/mmm", "share_of_atoms": 0.3, "formation_energy_eV_per_atom": -0.181, "structure_is_from": "the Materials Project"}, {"formula": "SrGa2", "space_group": "P6/mmm", "share_of_atoms": 0.15, "formation_energy_eV_per_atom": -0.602, "structure_is_from": "the Materials Project"}, {"formula": "Ag", "share_of_atoms": 0.05}], "energy_above_that_mixture_meV_per_atom": 54}, "structure": {"cell": {"a": 4.478, "c": 10.829}, "sites": [["Sr", "2g", 0, 0.5, 0.2498], ["Ag", "1a", 0, 0, 0], ["Ag", "2g", 0, 0.5, 0.6332], ["Au", "1b", 0.5, 0.5, 0], ["Ga", "1c", 0.5, 0.5, 0.5], ["Ga", "1d", 0, 0, 0.5], ["Ga", "2g", 0, 0.5, 0.8749]], "relaxed_in": "r²SCAN", "before_relaxation": {"source": "a calculated one from the Alexandria database", "space_group": "P-4m2", "cell": {"a": 4.5, "c": 11.063}, "sites": [["Sr", "2g", 0, 0.5, 0.2492], ["Ag", "1a", 0, 0, 0], ["Ag", "2g", 0, 0.5, 0.6354], ["Au", "1b", 0.5, 0.5, 0], ["Ga", "1c", 0.5, 0.5, 0.5], ["Ga", "1d", 0, 0, 0.5], ["Ga", "2g", 0, 0.5, 0.873]]}}, "notes_on_the_results": {"notes": ["No lower state came from starting with parallel spins."]}, "run_times": {"relaxation_and_ground_state": ["The learned potential PET-MAD, first guess at the structure, which DFT may not use (10 atoms): 12 s on 4 vCPUs (AMD EPYC).", "r²SCAN single point, 5 runs (10 atoms): from 14 s (144 k-points, light settings) to 33 s (384 k-points) on 4 vCPUs (AMD EPYC), summing to 1.9 min.", "r²SCAN relaxation (10 atoms, 192 k-points, 5 steps): 14 s on 16 vCPUs (AMD EPYC).", "r²SCAN single point with band energies (10 atoms, 196 k-points, bands at 121 k-points): 15 s on 16 vCPUs (AMD EPYC).", "r²SCAN single point with density of states (10 atoms, 147 k-points, 1,176-point k-mesh for the density of states): 13 s on 16 vCPUs (AMD EPYC).", "r²SCAN+SOC single point with density of states (10 atoms, 147 k-points, 1,176-point k-mesh for the density of states): 50 s on 16 vCPUs (AMD EPYC).", "Together these used 33 vCPU-minutes."]}}